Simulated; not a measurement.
{"formula": "AgPdInO4", "space_group": "Imma", "property": "band gap under pressure", "method": {"name": "r²SCAN, from cells of slightly less and more volume with the shape and atoms relaxed, at 0 K", "program": "dft", "known_error": "In our tests of r²SCAN on nine mostly stiff crystals without moments, the gap's dE/d ln V was on average 1.0 eV from the measured one and its dE/dP 7 meV per GPa, though a soft crystal's error per GPa can be many times that."}, "notes": ["The remaining notes are on the crystal's structure and ground state.", "r²SCAN puts Cu's and Ag's filled d levels too high, so such a compound's gap is typically 0.8 to 1.5 eV too narrow, and can close."], "caution": "Some of these results are doubtful; see the notes after them.", "values": {"gap_slope_with_pressure_meV_per_GPa": 6.5, "gap_slope_with_log_volume_eV": -0.87, "least_direct_gap_slope_with_log_volume_eV": -0.72, "hydrostatic_bulk_modulus_GPa": 135}, "structure": {"cell": {"a": 6.193, "b": 6.57, "c": 9.075}, "sites": [["Ag", "4e", 0, 0.25, 0.6389], ["Pd", "4c", 0.25, 0.25, 0.25], ["In", "4a", 0, 0, 0], ["O", "8h", 0, 0.0499, 0.242], ["O", "8i", 0.2257, 0.25, 0.027]], "relaxed_in": "r²SCAN", "starting_structure": "a calculated one from the Alexandria database"}, "ground_state": {"method": "r²SCAN", "program": "dft", "energy_above_hull_meV_per_atom": 74, "band_gap_eV": 0.37, "magnetic_order": "none"}, "notes_on_the_results": {"notes": ["With 1% less and more volume (steps of 0.01 in ln V), and the shape and atoms relaxed, the pressure changes by +1.37 and −1.32 GPa, which is a bulk modulus of 135 GPa. Each 1% of volume changes a by 0.40%, b by 0.15% and c by 0.45%.", "The r²SCAN gap changes by +9 meV when squeezed and by −8 meV when stretched, so dE/d ln V is −0.87 eV and dE/dP is 6.5 meV per GPa.", "The least direct gap changes by +8 meV when squeezed and by −7 meV when stretched, so its dE/d ln V is −0.72 eV and its dE/dP is 5.4 meV per GPa.", "A slope of under 1 eV in the volume is within the method's error, so even its sign is unsure."]}, "run_times": {"this_property": ["r²SCAN relaxation in a fixed cell, 8 runs (14 atoms, 192 k-points): from 7 s (1 step) to 14 s (4 steps) on 16 vCPUs (AMD EPYC), summing to 80 s.", "r²SCAN single point with band energies, 3 runs (14 atoms, 5×5×5 k-mesh, bands at 58 k-points): 25 s each on 4 vCPUs (Intel Xeon), summing to 75 s.", "Together these used 26 vCPU-minutes."]}}